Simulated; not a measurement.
{"formula": "V2B", "space_group": "Fddd", "property": "Bader charges", "method": {"name": "r²SCAN, with Bader's analysis of the density", "program": "our DFT code", "known_error": "In our tests on over 100 crystals, our DFT code's and VASP's mean charges of an element differed by 0.01 e in the median, and by about 0.3 e at most, in perchlorates, where our DFT code's match a calculation with all the electrons."}, "notes": ["A Bader charge is not an oxidation state: in a salt it's usually smaller, and in an alloy it also counts how the atoms share the space.", "Our own script averages the atoms' charges, and gives any maximum of the density on a bond between two like atoms of a non-metal or metalloid to those atoms.", "Electrons between the atoms, as in an electride, count as an atom's unless the density has a maximum there."], "values": {"mean_charges_e": {"V": 0.71, "B": -1.43}, "mean_basin_volumes_Å3": {"V": 10.4, "B": 10.5}}, "structure": {"origin_choice": 2, "cell": {"a": 4.37, "b": 7.605, "c": 15.054}, "sites": [["V", "16f", 0.125, 0.2931, 0.125], ["V", "16g", 0.125, 0.125, 0.542], ["B", "16g", 0.125, 0.125, 0.0002]], "relaxed_in": "r²SCAN", "starting_structure": "a calculated one from the Alexandria database"}, "ground_state": {"method": "r²SCAN", "program": "our DFT code", "energy_above_hull_meV_per_atom": 61, "magnetic_order": "none"}, "notes_on_the_results": {"notes": ["The remaining notes are on the crystal's structure and ground state.", "Another structure of this formula, one built by analogy in space group I4/mcm, lies 5 meV per atom below the crystal."]}, "run_times": {"this_property": ["Our DFT code, r²SCAN single point with Bader charges (12 atoms, 768 k-points): 15 s on 16 vCPUs (AMD EPYC)."]}}